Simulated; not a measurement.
{"formula": "ZrFe5P3", "space_group": "Pnma", "property": "relaxed structure and formation energy", "method": {"name": "r²SCAN", "program": "dft", "known_error": "On magnetic metals in our tests, it missed measured formation enthalpies by 0.08 eV per atom and volumes by 2% on average. Its competing phases and elements may have used one too. Put on one zero, their energies agreed within 0.13 meV per atom in nine of ten, but about one magnetic run in fifty ended in another state."}, "notes": ["A learned potential took the relaxation's first steps, and DFT finished it. No distortion of lower symmetry was looked for, except any that an order of spins or orbitals brings, so the crystal may be unstable against one.", "The hull is built from a list of measured and predicted phases of these elements, in the same method. Most of those were relaxed by a learned potential and then loosely by DFT, which in a few left the potential's cell as it was.", "In our tests the cohesive energies of 22 transition metals missed by 0.4 eV per atom on average, and a compound carries its elements' errors in proportion.", "The states at the Fermi level are averaged over about 0.1 eV.", "A label such as Fe1 counts that element's sites, in the structure's order.", "The formation energy is relative to ω-Zr (lower in r²SCAN than its usual form), ferromagnetic bcc Fe and black P (measured enthalpies usually start from red P or else from white P, which lies higher).", "r²SCAN puts the magnetic metals Cr, Fe and Co too low in energy beside many of their compounds, so one that has been made can seem unstable, most of all where that element is among its competing phases. In our tests, the formation energies of CoSb, Co₂P, Zr₂Co, HfCo₂, FeGe, FeSi and Cr₃Si lay about 0.1 to 0.2 eV per atom above measured ones, but those of Pt's alloys with Cr or Fe (CrPt₃, FePt, FePt₃ and Fe₃Pt) lay about as far below.", "r²SCAN can give a metal moments that are too large, or that the real one lacks, and can choose the wrong order."], "caution": "Some of these results are doubtful; see the notes after them.", "structure": {"cell": {"a": 11.786, "b": 3.591, "c": 10.334}, "sites": [["Zr", "4c", 0.2032, 0.25, 0.076], ["Fe", "4c", 0.1782, 0.25, 0.7777], ["Fe", "4c", 0.2033, 0.25, 0.3691], ["Fe", "4c", 0.4303, 0.25, 0.961], ["Fe", "4c", 0.4899, 0.25, 0.5934], ["Fe", "4c", 0.4857, 0.25, 0.2057], ["P", "4c", 0.1158, 0.25, 0.5698], ["P", "4c", 0.3745, 0.25, 0.7592], ["P", "4c", 0.3957, 0.25, 0.4066]], "relaxed_in": "r²SCAN", "before_relaxation": {"source": "a calculated one from the Materials Cloud three-dimensional crystals database, as copied in the data set Massive Atomic Diversity", "space_group": "Pnma", "cell": {"a": 11.507, "b": 3.571, "c": 9.968}, "sites": [["Zr", "4c", 0.2033, 0.25, 0.0785], ["Fe", "4c", 0.173, 0.25, 0.7763], ["Fe", "4c", 0.2016, 0.25, 0.3795], ["Fe", "4c", 0.4333, 0.25, 0.964], ["Fe", "4c", 0.4865, 0.25, 0.5945], ["Fe", "4c", 0.4918, 0.25, 0.2068], ["P", "4c", 0.116, 0.25, 0.5771], ["P", "4c", 0.3655, 0.25, 0.7649], ["P", "4c", 0.3932, 0.25, 0.3974]]}}, "values": {"formation_energy_eV_per_atom": -0.59, "energy_above_hull_meV_per_atom": 15, "cohesive_energy_eV_per_atom": 4.94, "band_gap_eV": 0.0, "states_at_fermi_level_per_eV_per_atom": 0.41, "unenhanced_sommerfeld_coefficient_mJ_per_K2_per_mol_of_atoms": 0.97, "density_g_per_cm3": 7.04, "volume_Å3_per_atom": 12.15, "magnetic_order": "antiferromagnetic", "kind_of_order_is_decided_in_this_method": true, "net_moment_μB_per_formula_unit": 0.0, "dimensions_of_bonding": 3, "is_polar": false, "nearest_neighbours_Å": {"Fe–P": 2.19, "Zr–P": 2.76}, "neighbours": {"Zr": "6 P (2 at 2.76, 2 at 2.77 and 2 at 2.79 Å), 11 Fe at 2.90 to 3.41 Å and 2 Zr at 3.59 Å [ZrP₆ trigonal prism; 1 more P at 3.63 Å]", "Fe1": "4 P (1 at 2.27, 1 at 2.32 and 2 at 2.40 Å), 5 Fe (2 at 2.46, 1 at 2.59 and 2 at 2.74 Å) and 3 Zr (2 at 3.09 and 1 at 3.10 Å) [FeP₄ tetrahedron, angles 97 to 114°]", "Fe2": "4 P (1 at 2.30, 2 at 2.31 and 1 at 2.32 Å), 5 Fe (2 at 2.46, 2 at 2.57 and 1 at 2.68 Å) and 3 Zr (2 at 3.00 and 1 at 3.03 Å) [FeP₄ tetrahedron, angles 102 to 118°]", "Fe3": "4 P (3 at 2.19 and 1 at 2.21 Å), 7 Fe at 2.56 to 2.68 Å and 1 Zr at 2.93 Å [FeP₄ tetrahedron, angles 99 to 115°]", "Fe4": "4 P (1 at 2.19, 1 at 2.23 and 2 at 2.24 Å), 5 Fe (1 at 2.59, 2 at 2.65 and 2 at 2.76 Å) and 3 Zr (2 at 2.90 and 1 at 3.06 Å) [FeP₄ tetrahedron]", "Fe5": "5 P (1 at 2.33, 2 at 2.46 and 2 at 2.57 Å) and 8 Fe at 2.61 to 2.76 Å [1 more P at 3.23 Å]", "P1, P2 and P3": "7 Fe at 2.19 to 2.57 Å and 2 Zr at 2.76 to 2.79 Å"}, "lowest_mixture_of_other_formulas": [{"formula": "ZrFe4P2", "space_group": "P4_2/mnm", "share_of_atoms": 0.778, "formation_energy_eV_per_atom": -0.619, "structure_is_from": "the Materials Project"}, {"formula": "FeP", "space_group": "Pnma", "share_of_atoms": 0.222, "formation_energy_eV_per_atom": -0.45, "structure_is_from": "the Materials Project"}], "energy_above_that_mixture_meV_per_atom": -9}, "notes_on_the_results": {"notes": ["Through its 6 P, Zr shares faces with 2 Zr, edges with 12 Fe, and corners with 18 Fe. Through their 4 P, Fe1, Fe2 and Fe4 each share edges with 3 Zr and 5 Fe, and corners with 2 Zr and 14 Fe (Fe–P–Fe 97 to 145°). Through its 4 P, Fe3 shares edges with 1 Zr and 7 Fe, and corners with 6 Zr and 10 Fe (Fe–P–Fe 103 to 138°). Through its 5 P, Fe5 shares edges with 2 Zr and 10 Fe, and corners with 6 Zr and 10 Fe (Fe–P–Fe 107 to 139°).", "The crystal lies 15 meV per atom above another structure of this formula, one from our own calculations in space group P2_1/m. That structure has a formation energy of −0.606 eV per atom and 12.1 Å³ per atom, and is listed with 18 atoms in its primitive cell. On its own mesh of k-points, that structure's gap is zero in r²SCAN (a full calculation may find another magnetic order, and a gap that differs by about 1 eV).", "In its magnetic order, a distortion shifts atoms by up to 0.06 Å, which is averaged out in the structure that is given."]}, "run_times": {"relaxation_and_ground_state": ["The learned potential PET-OMat, first guess at the structure, which DFT may not use (36 atoms): 7 s on 4 vCPUs (Intel Xeon).", "r²SCAN single point, 2 runs (36 atoms, 24 k-points, spin-polarised): 72 s to 2.5 min each on 4 vCPUs (AMD EPYC).", "r²SCAN single point, 28 runs: from 19 s (36 atoms, 108 k-points, light settings) to 4.2 min (36 atoms, 224 k-points, spin-polarised) on 16 vCPUs (AMD EPYC), summing to 46 min.", "r²SCAN relaxation, 7 runs (36 atoms): from 63 s (96 k-points, 7 steps) to 13 min (96 k-points, spin-polarised, 12 steps) on 16 vCPUs (AMD EPYC), summing to 30 min.", "r²SCAN single point, 18 runs (spin-polarised, light settings): from 2.4 min to 13 min (both of those: 36 atoms, 108 k-points) on 16 vCPUs (AMD EPYC), summing to 1.9 h.", "r²SCAN single point, 59 runs (36 atoms, 108 k-points, spin-polarised, light settings): 5.8 to 24 min each on 32 vCPUs, summing to 12 h.", "r²SCAN single point, with its SCF unconverged, 56 runs (36 atoms, 108 k-points, spin-polarised, light settings): 5.7 to 18 min each on 16 vCPUs (AMD EPYC), summing to 11 h.", "r²SCAN relaxation, 2 runs (36 atoms, spin-polarised): 28 min (84 k-points, 15 steps) and 79 min (96 k-points, 20 steps) on 16 vCPUs (AMD EPYC).", "r²SCAN single point with band energies (36 atoms, 224 k-points, bands at 180 k-points, spin-polarised): 8.7 min on 16 vCPUs (AMD EPYC).", "Together these used 631 vCPU-hours."]}}